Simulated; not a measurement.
{"material": "amorphous SiO₂/largely crystalline HfO₂ with an oxide layer of 75% Ta and 25% Be", "family": "dipole layers between amorphous silica and largely crystalline hafnia", "design": {"dopant": "Ta", "codopant": "Be", "share": 25}, "added_cations_1e14_per_cm2": {"Be": 1.81, "Ta": 5.44}, "method": "Learned potentials made this structure. NEP89 quenched the two films, and PET-MAD relaxed them, and then, with every mass set to 25 u, melted the middle of the stack at 5000 K, held it at 3200 K for 4.5 ps, cooled it to 1400 K in 9 ps and then to 100 K, and relaxed it. r²SCAN at 500 eV (PAW, Γ point, dipole correction) then relaxed it for up to 12 steps, towards 0.12 eV/Å. Atoms tagged 0 stayed where the potentials put them, and those tagged 2 moved as one body. The undoped stacks' and crystalline oxides' values were calculated beforehand in the DFT code, with the same PAW files. A threshold shift is the vacuum step of a blank, which is the same stack with a layer of HfO₂, less this stack's.", "check_against_measurements": "This method missed its check: for six elements, differences between mean shifts were 0.32 V off, where 0.25 was allowed and predicting no change gives 0.44. That supports a large change's direction, and not its size. The other quantities are unchecked. No measured shift was compared for Be.", "limits": "There is no silicon channel, gate metal or fixed charge, and the layer was put at the interface by hand. The potentials have no explicit long-range electrostatics. PET-MAD's energies favour large dipoles more than r²SCAN's do, so it probably exaggerates differences between layers. The slab's free faces can set its gap. The melt's height is fixed by an assumed volume for each oxide, which the added thickness mostly repeats.", "note": "This is one small glass. Its step scatters from glass to glass by 0.6 to 1.2 V, depending on the layer, so only the mean of many is a prediction. A state's shares are as the DFT code divides it among the atoms, and another division would give other shares.", "zero_of_the_shifts": "The blank only adds HfO₂ to HfO₂, which should shift nothing, yet its vacuum step lies 0.26 ± 0.05 V from that of the stack with no layer, for an unknown cause. So the zero of these shifts is unsure by about that much, and those from the blank were mostly more negative than the measured ones. This layer's mean shift is negative from the blank and positive from the stack with no layer, so the calculation doesn't show which way it moves a threshold.", "threshold_shift_of_all_cells_V": {"mean": -0.051, "standard_error": 0.069, "cells": 128, "mean_from_the_stack_with_no_layer": 0.214}, "r2SCAN": {"vacuum_step_hafnia_less_silica_eV": -0.989, "slab_gap_eV": 4.192, "highest_filled_state_shares": {"Si": 0.0, "O": 0.95, "Hf": 0.05, "Ta": 0.0, "Be": 0.0}, "lowest_empty_state_shares": {"Si": 0.05, "O": 0.34, "Hf": 0.01, "Ta": 0.6, "Be": 0.0}, "threshold_shift_V": -0.259, "largest_force_left_eV_per_angstrom": 0.104, "dopants": {"Be": {"effective_coordination_number": 2.86, "oxygen_bond_angstrom": 1.548, "share_of_its_oxygens_on_Si": 0.5, "share_of_its_oxygens_on_Hf": 0.25}, "Ta": {"effective_coordination_number": 4.64, "oxygen_bond_angstrom": 1.911, "share_of_its_oxygens_on_Si": 0.46, "share_of_its_oxygens_on_Hf": 0.42}}, "Si_O_Si_bridges": 40, "oxygens_on_one_Si": 16, "O_O_bonds": 0}, "structure_from_the_learned_potentials": {"cell_angstrom": [10.5, 10.5, 29.0], "elements": "Si O O O O O O Si O Si O O Si O Si Si O O O O O O O Si O Si Si Si O Si O O Si O Si O O O Si Si O O O O O O Si Si O O O O O O Si Si O O O O O Si Si O O O O Si O Si O Si Hf O O Hf O O Hf Hf Hf O O Hf O O Hf O O O O O O Hf Hf O O Hf O O O O O O O O Hf O O Hf O O Hf Hf O O Hf O O O O O O Hf O Hf O O O Hf O O O Hf Hf Hf Hf O O O O O Hf Hf O Ta O Ta O O O O Be O O Ta O O O Ta O O Be O O Ta O O Ta", "tags": "1110101010101110100110010101011000111110100101100001110011010011010000012111122211122211212122121112111211122212212212112221211112122121212122221111111111111111111111111", "positions_angstrom": [[8.024, 3.2, 11.604], [3.376, 1.604, 9.504], [7.545, 3.969, 12.986], [4.388, 4.452, 6.039], [6.755, 6.231, 17.802], [7.135, 4.186, 5.972], [9.604, 3.007, 11.405], [8.097, 5.47, 6.348], [0.028, 0.596, 10.984], [2.338, 1.19, 5.784], [6.517, 1.557, 9.691], [5.652, 2.505, 7.417], [5.387, 6.267, 8.946], [6.74, 6.434, 9.855], [8.921, 9.393, 14.592], [0.326, 8.301, 8.409], [2.942, 4.7, 12.956], [5.387, 7.601, 8.017], [7.51, 8.94, 6.95], [5.34, 5.645, 12.37], [4.493, 9.384, 14.195], [2.685, 3.723, 7.752], [7.8, 0.941, 7.541], [0.427, 2.213, 10.943], [9.202, 10.196, 5.395], [6.705, 0.648, 11.001], [0.176, 9.542, 5.726], [2.905, 3.1, 12.74], [9.549, 5.746, 5.647], [3.861, 1.21, 11.018], [9.202, 5.924, 10.44], [5.148, 8.707, 5.755], [6.307, 1.23, 8.188], [0.181, 9.492, 7.34], [2.514, 6.908, 10.199], [8.936, 8.463, 17.591], [9.68, 8.69, 9.468], [3.816, 6.194, 9.428], [7.973, 5.382, 9.523], [5.132, 10.328, 6.011], [7.388, 1.737, 11.971], [1.743, 5.409, 5.811], [5.978, 4.854, 8.253], [1.508, 2.72, 12.002], [0.517, 6.892, 7.618], [4.127, 2.665, 11.725], [4.427, 7.978, 15.051], [0.481, 6.482, 6.044], [0.49, 7.967, 5.259], [2.345, 2.781, 5.326], [3.814, 0.568, 5.466], [3.194, 7.146, 11.674], [1.774, 8.128, 9.355], [2.842, 0.352, 11.947], [2.765, 4.144, 6.181], [6.256, 7.944, 6.686], [7.556, 3.976, 10.268], [3.808, 6.791, 14.174], [8.501, 5.274, 7.923], [5.175, 0.247, 11.261], [6.557, 0.323, 5.349], [7.849, 10.387, 6.279], [3.836, 6.065, 12.736], [10.338, 7.923, 11.806], [1.267, 0.123, 5.154], [0.948, 2.557, 9.439], [5.297, 0.058, 7.637], [2.272, 2.344, 8.497], [1.971, 1.234, 7.367], [5.749, 4.013, 6.863], [7.004, 6.656, 6.068], [10.4, 6.324, 11.435], [10.034, 2.25, 23.411], [5.024, 0.611, 16.577], [7.183, 3.987, 20.121], [0.579, 6.121, 19.781], [10.142, 2.749, 18.158], [3.636, 3.999, 23.837], [2.193, 7.497, 22.316], [4.784, 5.747, 23.404], [3.184, 7.29, 18.129], [7.516, 9.602, 15.499], [1.632, 9.47, 13.998], [10.032, 5.749, 23.419], [6.034, 5.748, 21.819], [6.076, 0.497, 23.785], [3.286, 4.136, 18.658], [1.662, 3.902, 20.149], [8.884, 7.5, 23.846], [9.992, 0.111, 19.684], [8.887, 0.506, 23.845], [2.461, 2.354, 18.266], [8.885, 3.998, 23.841], [4.782, 9.244, 23.409], [3.341, 0.614, 17.79], [0.783, 9.242, 21.834], [10.042, 7.896, 19.929], [0.845, 1.99, 19.587], [0.864, 7.274, 15.314], [0.827, 4.001, 23.784], [7.445, 1.412, 17.98], [8.637, 6.036, 16.209], [9.553, 5.382, 18.743], [3.311, 9.246, 22.022], [2.092, 0.523, 20.244], [4.577, 4.517, 20.018], [1.283, 9.267, 16.139], [8.563, 2.25, 22.022], [0.827, 0.499, 23.784], [7.449, 7.499, 22.312], [0.006, 4.529, 15.705], [3.635, 7.497, 23.836], [10.034, 9.248, 23.421], [6.125, 5.815, 19.773], [8.562, 9.251, 22.035], [3.308, 5.748, 22.02], [1.137, 9.302, 19.552], [0.79, 2.248, 21.828], [4.824, 0.838, 19.357], [7.2, 0.263, 20.222], [0.782, 5.752, 21.832], [3.314, 2.246, 22.027], [6.076, 4.004, 23.784], [6.335, 2.174, 19.507], [3.636, 0.495, 23.84], [5.43, 9.312, 19.699], [4.169, 5.544, 17.333], [3.544, 9.306, 18.751], [1.94, 5.64, 18.359], [7.45, 0.5, 22.317], [4.758, 7.324, 19.514], [8.561, 5.75, 22.031], [6.075, 7.494, 23.78], [5.881, 4.671, 16.675], [7.447, 4.0, 22.312], [8.534, 9.207, 19.443], [4.782, 2.247, 23.416], [7.693, 3.781, 16.949], [6.036, 2.254, 21.834], [5.225, 3.195, 17.866], [0.826, 7.5, 23.794], [6.037, 9.243, 21.827], [2.198, 3.997, 22.311], [2.199, 0.496, 22.313], [1.332, 0.035, 17.861], [9.429, 4.236, 17.294], [10.04, 9.999, 15.539], [3.026, 0.093, 13.888], [2.108, 7.498, 20.203], [6.617, 9.146, 18.063], [5.876, 7.473, 15.615], [10.234, 5.691, 12.947], [6.211, 4.85, 13.242], [1.261, 5.922, 10.627], [1.29, 8.071, 17.856], [7.569, 7.651, 16.635], [5.966, 4.295, 14.711], [7.158, 1.87, 15.042], [3.394, 8.189, 16.292], [9.507, 9.534, 11.215], [3.044, 2.1, 14.007], [8.745, 7.753, 14.669], [7.003, 3.172, 14.307], [2.678, 0.279, 15.839], [8.979, 9.867, 13.069], [6.809, 0.684, 16.411], [7.256, 7.654, 20.22], [7.676, 9.883, 10.783], [10.074, 6.179, 14.798]]}, "structure_after_r2SCAN": {"cell_angstrom": [10.5, 10.5, 29.0], "elements": "Si O O O O O O Si O Si O O Si O Si Si O O O O O O O Si O Si Si Si O Si O O Si O Si O O O Si Si O O O O O O Si Si O O O O O O Si Si O O O O O Si Si O O O O Si O Si O Si Hf O O Hf O O Hf Hf Hf O O Hf O O Hf O O O O O O Hf Hf O O Hf O O O O O O O O Hf O O Hf O O Hf Hf O O Hf O O O O O O Hf O Hf O O O Hf O O O Hf Hf Hf Hf O O O O O Hf Hf O Ta O Ta O O O O Be O O Ta O O O Ta O O Be O O Ta O O Ta", "tags": "1110101010101110100110010101011000111110100101100001110011010011010000012111122211122211212122121112111211122212212212112221211112122121212122221111111111111111111111111", "positions_angstrom": [[8.059, 3.272, 11.608], [3.413, 1.645, 9.468], [7.562, 4.08, 12.955], [4.388, 4.452, 6.039], [6.781, 6.482, 17.727], [7.135, 4.186, 5.972], [9.638, 3.069, 11.433], [8.097, 5.47, 6.348], [0.092, 0.679, 10.992], [2.338, 1.19, 5.784], [6.529, 1.596, 9.68], [5.652, 2.505, 7.417], [5.403, 6.266, 8.946], [6.769, 6.46, 9.828], [8.946, 9.608, 14.55], [0.326, 8.301, 8.409], [3.041, 4.886, 12.87], [5.387, 7.601, 8.017], [7.51, 8.94, 6.95], [5.435, 5.87, 12.356], [4.543, 9.612, 14.144], [2.685, 3.723, 7.752], [7.8, 0.941, 7.541], [0.468, 2.3, 10.953], [9.202, 10.196, 5.395], [6.731, 0.719, 11.007], [0.176, 9.542, 5.726], [2.974, 3.29, 12.655], [9.549, 5.746, 5.647], [3.9, 1.333, 10.994], [9.242, 5.998, 10.42], [5.148, 8.707, 5.755], [6.307, 1.23, 8.188], [0.181, 9.492, 7.34], [2.55, 6.973, 10.174], [8.942, 8.661, 17.522], [9.688, 8.717, 9.464], [3.832, 6.196, 9.429], [8.013, 5.426, 9.52], [5.132, 10.328, 6.011], [7.412, 1.817, 11.964], [1.743, 5.409, 5.811], [5.978, 4.854, 8.253], [1.557, 2.91, 11.951], [0.517, 6.892, 7.618], [4.173, 2.821, 11.624], [4.451, 8.202, 14.984], [0.481, 6.482, 6.044], [0.49, 7.967, 5.259], [2.345, 2.781, 5.326], [3.814, 0.568, 5.466], [3.265, 7.319, 11.602], [1.793, 8.164, 9.31], [2.844, 0.54, 11.921], [2.765, 4.144, 6.181], [6.256, 7.944, 6.686], [7.608, 4.019, 10.254], [3.828, 7.019, 14.102], [8.501, 5.274, 7.923], [5.197, 0.362, 11.304], [6.557, 0.323, 5.349], [7.849, 10.387, 6.279], [3.917, 6.265, 12.682], [10.347, 8.027, 11.808], [1.267, 0.123, 5.154], [0.954, 2.589, 9.426], [5.297, 0.058, 7.637], [2.272, 2.344, 8.497], [1.971, 1.234, 7.367], [5.749, 4.013, 6.863], [7.004, 6.656, 6.068], [10.421, 6.427, 11.431], [10.068, 2.543, 23.338], [5.03, 0.879, 16.519], [7.202, 4.267, 20.04], [0.616, 6.4, 19.705], [10.15, 2.998, 18.117], [3.67, 4.292, 23.765], [2.228, 7.79, 22.243], [4.818, 6.04, 23.331], [3.223, 7.556, 18.065], [7.536, 9.8, 15.425], [1.671, 9.697, 13.957], [10.066, 6.042, 23.347], [6.068, 6.041, 21.746], [6.11, 0.79, 23.713], [3.309, 4.419, 18.595], [1.697, 4.202, 20.082], [8.918, 7.793, 23.774], [10.02, 0.382, 19.601], [8.922, 0.799, 23.773], [2.477, 2.637, 18.212], [8.919, 4.291, 23.769], [4.817, 9.538, 23.337], [3.362, 0.895, 17.752], [0.818, 9.535, 21.762], [10.072, 8.178, 19.855], [0.877, 2.266, 19.521], [0.882, 7.52, 15.264], [0.861, 4.294, 23.712], [7.475, 1.66, 17.921], [8.631, 6.208, 16.096], [9.584, 5.667, 18.669], [3.346, 9.539, 21.949], [2.132, 0.809, 20.17], [4.582, 4.854, 19.948], [1.306, 9.521, 16.092], [8.597, 2.543, 21.95], [0.862, 0.792, 23.712], [7.483, 7.792, 22.24], [0.066, 4.768, 15.714], [3.67, 7.79, 23.764], [10.069, 9.542, 23.349], [6.159, 6.102, 19.706], [8.596, 9.544, 21.962], [3.342, 6.041, 21.948], [1.169, 9.58, 19.495], [0.824, 2.541, 21.756], [4.849, 1.113, 19.316], [7.235, 0.541, 20.154], [0.816, 6.045, 21.76], [3.348, 2.539, 21.955], [6.111, 4.297, 23.712], [6.37, 2.44, 19.436], [3.67, 0.788, 23.768], [5.466, 9.596, 19.629], [4.204, 5.812, 17.266], [3.576, 9.581, 18.675], [1.966, 5.921, 18.278], [7.484, 0.793, 22.245], [4.808, 7.615, 19.418], [8.595, 6.043, 21.959], [6.11, 7.787, 23.708], [5.896, 4.897, 16.627], [7.481, 4.294, 22.24], [8.571, 9.483, 19.364], [4.817, 2.54, 23.344], [7.692, 4.013, 16.953], [6.071, 2.547, 21.761], [5.225, 3.446, 17.835], [0.86, 7.793, 23.721], [6.071, 9.536, 21.755], [2.232, 4.29, 22.239], [2.233, 0.789, 22.241], [1.355, 0.316, 17.804], [9.435, 4.48, 17.259], [10.056, 10.245, 15.488], [3.069, 0.318, 13.868], [2.146, 7.772, 20.13], [6.647, 9.481, 17.964], [5.898, 7.695, 15.543], [10.243, 5.796, 12.934], [6.274, 5.022, 13.215], [1.296, 6.019, 10.658], [1.32, 8.346, 17.803], [7.61, 7.854, 16.528], [6.002, 4.482, 14.672], [7.194, 2.041, 15.032], [3.416, 8.43, 16.217], [9.535, 9.637, 11.187], [3.128, 2.329, 13.945], [8.788, 7.966, 14.638], [7.016, 3.336, 14.299], [2.696, 0.535, 15.792], [9.007, 10.039, 13.019], [6.819, 0.853, 16.406], [7.275, 7.958, 20.14], [7.692, 9.948, 10.766], [10.123, 6.383, 14.762]]}, "run_times": ["melt and quench of 2 cells with the learned potential PET-MAD, 64 runs (169 atoms): 2,091 to 5,476 s each on 4 vCPUs (AMD EPYC, Intel Xeon).", "r²SCAN relaxation, 128 runs (169 atoms): 141 to 1,250 s each on 16 vCPUs (AMD EPYC, Intel Xeon).", "HSE06 single point, 4 runs (169 atoms): 439 to 1,078 s each on 16 vCPUs (AMD EPYC, Intel Xeon)."]}